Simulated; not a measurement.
{"formula": "RbOs2O6", "space_group": "Fd-3m", "property": "relaxed structure and ground state", "method": {"name": "rVV10", "program": "VASP 6.6.1", "in_general": "The crystal is relaxed with density functional theory in VASP, a plane-wave PAW code, using rVV10, a nonlocal van der Waals functional, with spin. DFT starts from a learned potential's guess (PET-MAD or PET-OMat) where that lies near the starting structure, and from the starting structure too where the guess goes far. A few collinear magnetic orders are tried wherever a moment survives, and the relaxation keeps the starting symmetry unless such an order lowers it. All this is at 0 K, for perfectly ordered crystals, without zero-point energy, spin–orbit coupling or a Hubbard U. VASP gives the energies, forces and stresses, and our own optimiser moves the atoms and the cell, with the stress corrected for the finite cutoff."}, "structure": {"origin_choice": 2, "cell": {"a": 10.248}, "sites": [["Rb", "8a", 0.125, 0.125, 0.125], ["Os", "16d", 0.5, 0.5, 0.5], ["O", "48f", 0.4337, 0.125, 0.125]], "relaxed_in": "rVV10", "starting_structure": "a measured one from the Crystallography Open Database", "before_relaxation": {"space_group": "Fd-3m", "origin_choice": 2, "cell": {"a": 10.114}, "sites": [["Rb", "8a", 0.125, 0.125, 0.125], ["Os", "16d", 0.5, 0.5, 0.5], ["O", "48f", 0.4332, 0.125, 0.125]]}}, "values": {"volume_Å3_per_atom": 14.95, "density_g_per_cm3": 6.94, "formation_energy_eV_per_atom": -1.392, "band_gap_eV": 0.0, "magnetic_order": "none"}, "measured": ["Measured at 300 K: a = 10.114 Å (Galati et al., Journal of Materials Chemistry, 2006; COD 7202515). The relaxed volume is 4.0% larger. In the measured cell, the relaxed fractional coordinates put every atom within 0.01 Å of its measured place."], "notes_on_the_results": {"notes": ["Relaxed RbOs₂O₆: space group Fd-3m, 18 atoms in the primitive cell, 14.95 Å³ per atom, 6.94 g/cm³", "Neighbours: Rb has 18 O (6 at 3.16 and 12 at 3.67 Å). Os has 6 O at 1.93 Å [OsO₆ octahedron]. O has 2 Os at 1.93 Å (139° apart) and 3 Rb (1 at 3.16 and 2 at 3.67 Å). The shortest Os–Os distance is 3.62 Å.", "Formation energy: −1.392 eV per atom, from bcc Rb (space group Im-3m), hcp Os (space group P6_3/mmc) and O₂ molecules.", "Magnetism: no moments. No lower state came from starting with parallel or opposed spins.", "Band gap (rVV10): none, so it is a metal. The density of states at the Fermi level, averaged over about 0.1 eV, is 0.34 per eV per atom."]}, "run_times": {"this_calculation": ["VASP, rVV10 single point, 7 runs: from 45 s (18 atoms, 4×4×4 k-mesh, light settings) to 13 min (36 atoms, 32 k-points, spin-polarised, light settings) on 32 vCPUs, summing to 27 min.", "The learned potential PET-OMat, finite-difference Hessian to precondition DFT's relaxation (18 atoms): 9 s on 4 vCPUs (AMD EPYC).", "VASP, rVV10 relaxation (18 atoms, 4×4×4 k-mesh, 3 steps): 3.3 min on 32 vCPUs (Intel Xeon).", "VASP, rVV10 single point with band energies (18 atoms, 6×6×6 k-mesh, bands at 32 k-points): 2.4 min on 32 vCPUs (AMD EPYC).", "Together these used 18 vCPU-hours."]}}